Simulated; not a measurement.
{"series": "A metal's adatom takes a ligand from the terrace and desorbs (the metal and its face: Ta on Ta(110); the element that it takes: Cl; its other ligands, which are O atoms: 0; the atoms of that element on the cell's terrace: 6)", "what_changes": "the atoms of that element that it already has", "about": "These values are gathered from the members' own records, and the series may have further members that aren't given here. A pair of members is compared in the methods that have both. The methods disagree on it if two put it in opposite orders, each by more than any stated margin, and it's otherwise too close to tell if one is within that margin. Signs are counted likewise. A percentage is null where the mean size is within the margin. Agreement between methods doesn't show that they're right.", "quantities": [{"quantity": "the barrier to the ligand's uptake, from the lowest earlier minimum, in eV", "methods_and_checks": ["Plane-wave PAW DFT on slabs in the DFT code, with no zero-point terms. A learned potential proposed the structures, r²SCAN+rVV10 converged them, and any other method is a single point on those. This sort of step hasn't been checked against measurements. In a related check of 14 measured bonds of H, O, Cl and I atoms to metals, r²SCAN+rVV10 overbound by a mean 12% (28% in the four with a halogen), where RPBE erred by 5%. RPBE has no dispersion term, so can put a state that dispersion binds, as it does a large adsorbed molecule, far too high. The methods' agreement is therefore also counted without it. Each member's path starts from just one arrangement. So a difference of several tenths of an eV, or as much as a barrier itself, may only reflect the side from which the ligand comes, or a missed path."], "members": [{"member": "2", "note": "Its own record lists a doubt. The new bond forms over another saddle than the barrier's, which r²SCAN+rVV10 puts at +0.49 eV from the surface before the step.", "r²SCAN+rVV10": 0.78, "rev-vdW-DF2": 0.69, "RPBE": 0.71}, {"member": "3", "note": "Its own record lists a doubt. One of its adsorbed product's ligands still sits in a hollow of the terrace. The barrier's saddle is that of the approach across the terrace, with the new bond's atoms still 4.0 Å apart. The new bond forms over another saddle than the barrier's, which r²SCAN+rVV10 puts at +0.47 eV from the surface before the step.", "r²SCAN+rVV10": 0.55, "rev-vdW-DF2": 0.47, "RPBE": 0.48}, {"member": "4", "note": "No path was found."}], "agreement": {"margin": 0.03, "all methods but RPBE": {"on_each_member's_sign": {"agree": 2, "disagree": 0}, "on_each_pair's_order": {"agree": 1, "disagree": 0}}, "all methods": {"on_each_member's_sign": {"agree": 2, "disagree": 0}, "on_each_pair's_order": {"agree": 1, "disagree": 0}}, "rev-vdW-DF2 against r²SCAN+rVV10": {"on_each_member's_sign": {"agree": 2, "disagree": 0}, "on_each_pair's_order": {"agree": 1, "disagree": 0}, "mean_difference": -0.085, "mean_absolute_difference_as_percent_of_the_mean_size": 12.8, "mean_absolute_difference_in_changes_between_members_as_percent_of_their_mean_size": 4.3}, "RPBE against r²SCAN+rVV10": {"on_each_member's_sign": {"agree": 2, "disagree": 0}, "on_each_pair's_order": {"agree": 1, "disagree": 0}, "mean_difference": -0.07, "mean_absolute_difference_as_percent_of_the_mean_size": 10.5, "mean_absolute_difference_in_changes_between_members_as_percent_of_their_mean_size": 0.0}}}, {"quantity": "the reaction energy of the ligand's uptake, to the lowest adsorbed product found, in eV", "methods_and_checks": ["Plane-wave PAW DFT on slabs in the DFT code, with no zero-point terms. A learned potential proposed the structures, r²SCAN+rVV10 converged them, and any other method is a single point on those. This sort of step hasn't been checked against measurements. In a related check of 14 measured bonds of H, O, Cl and I atoms to metals, r²SCAN+rVV10 overbound by a mean 12% (28% in the four with a halogen), where RPBE erred by 5%. RPBE has no dispersion term, so can put a state that dispersion binds, as it does a large adsorbed molecule, far too high. The methods' agreement is therefore also counted without it."], "members": [{"member": "2", "note": "Its own record lists a doubt.", "r²SCAN+rVV10": 0.34, "rev-vdW-DF2": 0.39, "RPBE": 0.58}, {"member": "3", "note": "Its own record lists a doubt. One of its adsorbed product's ligands still sits in a hollow of the terrace.", "r²SCAN+rVV10": 0.34, "rev-vdW-DF2": 0.2, "RPBE": 0.04}, {"member": "4", "note": "Its own record lists a doubt.", "r²SCAN+rVV10": 0.82, "rev-vdW-DF2": 0.89, "RPBE": 0.9}], "agreement": {"margin": 0.03, "all methods but RPBE": {"on_each_member's_sign": {"agree": 3, "disagree": 0}, "on_each_pair's_order": {"agree": 2, "disagree": 0, "too_close_to_tell": 1}}, "all methods": {"on_each_member's_sign": {"agree": 3, "disagree": 0}, "on_each_pair's_order": {"agree": 2, "disagree": 0, "too_close_to_tell": 1}}, "rev-vdW-DF2 against r²SCAN+rVV10": {"on_each_member's_sign": {"agree": 3, "disagree": 0}, "on_each_pair's_order": {"agree": 2, "disagree": 0, "too_close_to_tell": 1}, "mean_difference": -0.00667, "mean_absolute_difference_as_percent_of_the_mean_size": 17.3, "mean_absolute_difference_in_changes_between_members_as_percent_of_their_mean_size": 43.8}, "RPBE against r²SCAN+rVV10": {"on_each_member's_sign": {"agree": 3, "disagree": 0}, "on_each_pair's_order": {"agree": 2, "disagree": 0, "too_close_to_tell": 1}, "mean_difference": 0.00667, "mean_absolute_difference_as_percent_of_the_mean_size": 41.3, "mean_absolute_difference_in_changes_between_members_as_percent_of_their_mean_size": 112.5}}}, {"quantity": "the desorption energy of the lowest adsorbed product found, in eV", "methods_and_checks": ["Plane-wave PAW DFT on slabs in the DFT code, with no zero-point terms. A learned potential proposed the structures, r²SCAN+rVV10 converged them, and any other method is a single point on those. This sort of step hasn't been checked against measurements. In a related check of 14 measured bonds of H, O, Cl and I atoms to metals, r²SCAN+rVV10 overbound by a mean 12% (28% in the four with a halogen), where RPBE erred by 5%. RPBE has no dispersion term, so can put a state that dispersion binds, as it does a large adsorbed molecule, far too high. The methods' agreement is therefore also counted without it."], "members": [{"member": "2", "note": "Its own record lists a doubt.", "r²SCAN+rVV10": 4.82, "rev-vdW-DF2": 4.52, "RPBE": 2.6}, {"member": "3", "note": "Its own record lists a doubt. One of its adsorbed product's ligands still sits in a hollow of the terrace.", "r²SCAN+rVV10": 4.53, "rev-vdW-DF2": 4.15, "RPBE": 1.97}, {"member": "4", "note": "Its own record lists a doubt.", "r²SCAN+rVV10": 4.51, "rev-vdW-DF2": 3.73, "RPBE": 1.36}], "agreement": {"margin": 0.03, "all methods but RPBE": {"on_each_member's_sign": {"agree": 3, "disagree": 0}, "on_each_pair's_order": {"agree": 2, "disagree": 0, "too_close_to_tell": 1}}, "all methods": {"on_each_member's_sign": {"agree": 3, "disagree": 0}, "on_each_pair's_order": {"agree": 2, "disagree": 0, "too_close_to_tell": 1}}, "rev-vdW-DF2 against r²SCAN+rVV10": {"on_each_member's_sign": {"agree": 3, "disagree": 0}, "on_each_pair's_order": {"agree": 2, "disagree": 0, "too_close_to_tell": 1}, "mean_difference": -0.487, "mean_absolute_difference_as_percent_of_the_mean_size": 10.5, "mean_absolute_difference_in_changes_between_members_as_percent_of_their_mean_size": 154.8}, "RPBE against r²SCAN+rVV10": {"on_each_member's_sign": {"agree": 3, "disagree": 0}, "on_each_pair's_order": {"agree": 2, "disagree": 0, "too_close_to_tell": 1}, "mean_difference": -2.64, "mean_absolute_difference_as_percent_of_the_mean_size": 57.2, "mean_absolute_difference_in_changes_between_members_as_percent_of_their_mean_size": 300.0}}}, {"quantity": "the reaction energy, to the product in the gas, in eV", "methods_and_checks": ["Plane-wave PAW DFT on slabs in the DFT code, with no zero-point terms. A learned potential proposed the structures, r²SCAN+rVV10 converged them, and any other method is a single point on those. This sort of step hasn't been checked against measurements. In a related check of 14 measured bonds of H, O, Cl and I atoms to metals, r²SCAN+rVV10 overbound by a mean 12% (28% in the four with a halogen), where RPBE erred by 5%. RPBE has no dispersion term, so can put a state that dispersion binds, as it does a large adsorbed molecule, far too high. The methods' agreement is therefore also counted without it."], "members": [{"member": "2", "note": "Its own record lists a doubt.", "r²SCAN+rVV10": 5.16, "rev-vdW-DF2": 4.91, "RPBE": 3.18}, {"member": "3", "note": "Its own record lists a doubt. One of its adsorbed product's ligands still sits in a hollow of the terrace.", "r²SCAN+rVV10": 4.87, "rev-vdW-DF2": 4.35, "RPBE": 2.01}, {"member": "4", "note": "Its own record lists a doubt.", "r²SCAN+rVV10": 5.33, "rev-vdW-DF2": 4.62, "RPBE": 2.26}], "agreement": {"margin": 0.03, "all methods but RPBE": {"on_each_member's_sign": {"agree": 3, "disagree": 0}, "on_each_pair's_order": {"agree": 2, "disagree": 1}}, "all methods": {"on_each_member's_sign": {"agree": 3, "disagree": 0}, "on_each_pair's_order": {"agree": 2, "disagree": 1}}, "rev-vdW-DF2 against r²SCAN+rVV10": {"on_each_member's_sign": {"agree": 3, "disagree": 0}, "on_each_pair's_order": {"agree": 2, "disagree": 1}, "mean_difference": -0.493, "mean_absolute_difference_as_percent_of_the_mean_size": 9.6, "mean_absolute_difference_in_changes_between_members_as_percent_of_their_mean_size": 100.0}, "RPBE against r²SCAN+rVV10": {"on_each_member's_sign": {"agree": 3, "disagree": 0}, "on_each_pair's_order": {"agree": 2, "disagree": 1}, "mean_difference": -2.64, "mean_absolute_difference_as_percent_of_the_mean_size": 51.5, "mean_absolute_difference_in_changes_between_members_as_percent_of_their_mean_size": 237.0}}}]}